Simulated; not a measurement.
{"what": "Modifying a surface, as before an etch: added H, on bare Si₀.₅Ge₀.₅(100), with buckled dimers (p(2×2))", "coverage": "6 H atoms in the cell, which is 4.9 per nm², or 3/4 for each (1×1) cell of the unreconstructed face", "series": "The coverage changes, through 2, 4, 6, 8, 10, 12 and 16 in the cell.", "method": "Plane-wave PAW DFT in our DFT code, with a smooth cutoff centred on 570 eV, a Γ-centred 3×3 mesh, a dipole correction, and Gaussian smearing of 0.02 eV, extrapolated to zero. Slabs and gases were relaxed in r²SCAN+rVV10. RPBE, rev-vdW-DF2 and HSE06 are single points on the r²SCAN+rVV10 structures and lattice, and of those only rev-vdW-DF2 has dispersion. The cell keeps the untreated lattice, so a modified layer can be strained. Energies have no zero-point, thermal or spin–orbit terms, and none is a barrier. Each slab's energy had a search for lower electronic states, spin-polarised ones included (a lighter one in HSE06). Each gas is the lowest of a few shapes, in each functional's own lowest spin, which needn't be the measured ground state.", "starting_surface": "Ge₂₈H₁₆Si₂₈, over 122.5 Å². The slab was cut from the bulk crystal, with 7 atomic layers and an H-capped back. The lowest 2 layers and their H are held. The alloy is one random arrangement, with each layer half Ge and every dimer Si–Ge, whereas Ge gathers at a real face.", "search": "Basin hopping with short anneals, on the learned potentials PET-MAD-XS and PET-MAD-S (1.6), which have no spin, tried 5,027 structures, with the added atoms on the surface, in its bonds and beneath it. The surface's own atoms could move, but none was added or lost. A structure didn't count if a molecule had come off (but for a hydride that hydrogen bonds hold), if two like added atoms had bonded, if one lay among the held atoms, or if it stood over 6 Å above the starting top. Nor did a plain overlayer beneath which Si and Ge had changed places, though in r²SCAN+rVV10 two such exchanges together lowered the bare face's mean reaction energies with H, F, Cl and Br by 1 to 14% (0.06 to 0.77 eV a cell). DFT calculated 16 of them and relaxed 10, with PET-MAD-S choosing the optimiser's steps. The lowest in this cell needn't be the real surface's form, nor one that it can reach.", "known_errors": "This kind's check against measurements passed for structures, and missed for energies and levels. In r²SCAN+rVV10, 25 bond lengths of adatoms on metals, Si and Ge were off by a mean 1.3% (0.03 Å), and the commonest site was right in all 30 layers, though for I on Ni(100) the lowest structure was a rebuilt one, and not the measured overlayer. It overbound H, O, Cl and I on metals by a mean 12% of the bond to the free atom (0.41 eV in 14 cases, against a mark of 8%), and by 28% in the four with a halogen. On those 14, rev-vdW-DF2 erred by 12% and RPBE by 5%. They take the lowest calculated coverage, which can be below the measured one. In r²SCAN+rVV10, eight changes of a work function, ionisation energy or electron affinity were off by a mean 38% (0.51 eV, against a mark of 25%), and 11 of 12 measured signs were right. The largest error was 87% (2.6 eV), for O on diamond, where the search found a rebuilt layer that the real surface needn't have. No binding energy was checked on a semiconductor. Against nine measured enthalpies of reactions among main-group gases, the bare electronic energies were off by a mean 2% (0.16 eV) in r²SCAN+rVV10, 8% in RPBE, 5% in rev-vdW-DF2 and 2% in HSE06. Against four of tungsten's fluorides, which also lack spin–orbit coupling, r²SCAN+rVV10 overbound by a mean 7% (0.9 eV). Removal energies haven't been checked against measurements, and aren't etch rates. They can jump by several eV between coverages, with how well the hole heals. Of about 1,600 whose remaining atoms another calculation also reached, a fifth were over 10% lower with the rest in its lowest known form. RPBE's removal energies can be far below the others'. In one test each on Si, TiN and HfO₂, relaxing the slabs in RPBE at its own volume raised them by 1, 5 and 19% (up to 0.65 eV), which closed under a fifth of that difference. A second search, twice as hard and from another seed, ended over 0.05 eV a cell above or below the first in 3 of 78 plain overlayers, and in 33 of 76 rebuilt layers. Those 33 differed by a median 3% of the mean reaction energy (0.04 eV), and four by over 10%. On the same structures and one k-point, VASP differed from our DFT code by a mean 0.7% in both 173 reaction energies (0.01 eV) and 100 removal energies (0.03 eV).", "lowest_structure_in_r²SCAN+rVV10": "The added atoms lie on the surface, and break none of its back bonds.", "reaction_energies_eV (negative is downhill)": [{"reaction": "1/2 H₂(g) → H(surface)", "mean_from_the_starting_surface": {"r²SCAN+rVV10": -0.84, "RPBE": -0.59, "rev-vdW-DF2": -0.65, "HSE06": -0.83}, "methods_on_its_sign": "they agree", "mean_from_4_to_6_in_the_cell": {"r²SCAN+rVV10": -0.86, "RPBE": -0.61, "rev-vdW-DF2": -0.67, "HSE06": -0.86}}, {"reaction": "H(g) → H(surface)", "mean_from_the_starting_surface": {"r²SCAN+rVV10": -3.17, "RPBE": -2.87, "rev-vdW-DF2": -3.08, "HSE06": -3.1}, "methods_on_its_sign": "they agree"}], "taking_off_an_atom": {"about": "The energy to take one atom of the surface into the gas, alone or with ligands from within 5 Å. PET-MAD-S ranked up to 12 unlike atoms that have enough within that reach, mostly with only their own and the nearest others, and DFT relaxed what the easiest of those left behind. That had no further search, so each value is an upper bound on its reaction's energy in this cell. A lone atom was taken from a modified site. Bonds and moves are net changes, since a like atom can drop into the hole. Only these products were tried.", "from_this_surface": [{"leaves_as": "SiH(g)", "its_unpaired_electrons_in_r²SCAN+rVV10": 1, "energy_eV": {"r²SCAN+rVV10": 5.87, "RPBE": 4.87, "rev-vdW-DF2": 5.29, "HSE06": 5.72}, "methods_on_the_sign": "they agree", "bonds_cut": {"Ge–Si": 2, "Si–Si": 1, "Ge–H": 1}, "its_ligands": "It had none of its 1 ligand, and took 1 from other atoms.", "atoms_tried": 9, "largest_move_of_the_rest_Å": 0.8}, {"leaves_as": "GeH(g)", "its_unpaired_electrons_in_r²SCAN+rVV10": 1, "energy_eV": {"r²SCAN+rVV10": 5.96, "RPBE": 4.87, "rev-vdW-DF2": 5.39, "HSE06": 5.86}, "methods_on_the_sign": "they agree", "bonds_cut": {"Ge–Ge": 1, "Ge–Si": 2}, "its_ligands": "It had 1 of its 1 ligand already.", "atoms_tried": 10, "largest_move_of_the_rest_Å": 1.08, "with_the_rest_in_its_lowest_known_form": {"about": "Another calculation reached a lower structure of the remaining atoms, by taking GeH off the surface with added H (6 in the cell), in another structure of that surface. Getting there from this one may take several hops, which weren't calculated.", "energy_eV": {"r²SCAN+rVV10": 5.4, "RPBE": 4.24, "rev-vdW-DF2": 4.76, "HSE06": 5.27}}}, {"leaves_as": "SiH₄(g)", "its_unpaired_electrons_in_r²SCAN+rVV10": 0, "energy_eV": {"r²SCAN+rVV10": 4.32, "RPBE": 2.87, "rev-vdW-DF2": 3.37, "HSE06": 4.13}, "methods_on_the_sign": "they agree", "bonds_cut": {"Si–Si": 1, "Ge–Si": 2, "Ge–H": 3}, "its_ligands": "It had 1 of its 4 ligands, and took 3 from other atoms.", "atoms_tried": 5, "largest_move_of_the_rest_Å": 0.51}, {"leaves_as": "GeH₄(g)", "its_unpaired_electrons_in_r²SCAN+rVV10": 0, "energy_eV": {"r²SCAN+rVV10": 5.3, "RPBE": 3.74, "rev-vdW-DF2": 4.35, "HSE06": 5.12}, "methods_on_the_sign": "they agree", "bonds_cut": {"Ge–Ge": 3, "Ge–Si": 1, "Ge–H": 2, "Si–H": 2}, "net_bonds_gained_by_the_rest": {"Ge–Si": 1}, "its_ligands": "It had none of its 4 ligands, and took 4 from other atoms.", "atoms_tried": 3, "largest_move_of_the_rest_Å": 2.39}], "from_the_starting_surface": [{"leaves_as": "Si(g)", "its_unpaired_electrons_in_r²SCAN+rVV10": 2, "energy_eV": {"r²SCAN+rVV10": 5.72, "RPBE": 4.77, "rev-vdW-DF2": 5.21, "HSE06": 5.53}, "methods_on_the_sign": "they agree", "bonds_cut": {"Ge–Si": 3}, "atoms_tried": 8, "largest_move_of_the_rest_Å": 0.72}, {"leaves_as": "Ge(g)", "its_unpaired_electrons_in_r²SCAN+rVV10": 2, "energy_eV": {"r²SCAN+rVV10": 5.24, "RPBE": 4.19, "rev-vdW-DF2": 4.74, "HSE06": 4.98}, "methods_on_the_sign": "they agree", "bonds_cut": {"Ge–Ge": 3, "Ge–Si": 1}, "net_bonds_gained_by_the_rest": {"Ge–Si": 1}, "atoms_tried": 8, "largest_move_of_the_rest_Å": 2.6}]}, "the_modified_layer": {"about": "All in r²SCAN+rVV10, as means over each group. For the surface's own atoms, two numbers are the values before and after the modification. Bonds are judged by distance. A back bond joins two of the starting surface's atoms, other than H and terminal groups, and counts as broken once it's 25% longer or another atom has gone into it. ICOHP (more negative for a stronger covalent bond, and not a bond energy) and the bond order ICOBI come from our DFT code's own, still provisional projection, and compare only between bonds of the same elements. Bader's charges are left out where their basins are in doubt. Löwdin's depend on the projection, and show only trends.", "added_atoms": [{"atoms": "3 H, bonded to 1 Si", "height_over_those_Å": 1.4, "Bader_charge_e": -0.67, "Löwdin_charge_e": -0.04, "H–Si": {"length_Å": 1.493, "ICOHP_eV": -6.1, "ICOBI": 0.94}}, {"atoms": "3 H, bonded to 1 Ge", "height_over_those_Å": 1.43, "Bader_charge_e": -0.3, "Löwdin_charge_e": -0.01, "H–Ge": {"length_Å": 1.536, "ICOHP_eV": -6.06, "ICOBI": 0.93}}], "lowest_and_highest_added_atom_over_the_starting_top_Å": [0.93, 1.04], "mean_distance_to_the_nearest_like_added_atom_Å": {"H": 3.52}, "the_surface's_atoms": [{"atoms": "3 Ge, bonded to 1 H of the added atoms", "rise_Å": -0.37, "Bader_charge_e": [0.01, 0.12], "change_of_Löwdin_charge_e": 0.19, "back_bonds_an_atom": {"before": 3.0, "kept": 3.0}, "kept_back_bonds": {"to": "Ge, Si", "length_Å": [2.481, 2.427], "ICOHP_eV": [-4.77, -5.16], "ICOBI": [0.9, 0.91]}}, {"atoms": "3 Si, bonded to 1 H of the added atoms", "rise_Å": 0.46, "Bader_charge_e": [0.03, 0.86], "change_of_Löwdin_charge_e": -0.07, "back_bonds_an_atom": {"before": 3.0, "kept": 3.0}, "kept_back_bonds": {"to": "Ge, Si", "length_Å": [2.38, 2.397], "ICOHP_eV": [-5.57, -5.31], "ICOBI": [0.985, 0.922]}}], "broken_back_bonds_in_the_cell": 0}, "levels_eV": {"about": "The edges are the highest filled and lowest empty levels on the mesh, from the vacuum over the top face. The whole slab's are often states of its untreated back, so the upper half's take only levels with a third or more of their weight above about the starting slab's middle, and can jump by 1 eV or more as a level crosses that share. They are a thin slab's, which may be surface states, and aren't the bulk's ionisation energy or electron affinity.", "edges": {"r²SCAN+rVV10": {"before": {"whole_slab": [-5.28, -4.82], "upper_half": [-5.28, -4.82]}, "after": {"whole_slab": [-5.08, -4.18], "upper_half": [-5.08, -4.18]}}, "HSE06": {"before": {"whole_slab": [-5.42, -4.61], "upper_half": [-5.42, -4.61]}, "after": {"whole_slab": [-5.27, -3.97], "upper_half": [-5.27, -3.97]}}}, "rise_of_the_vacuum_level_over_the_held_atoms'_potential": {"r²SCAN+rVV10": -0.23, "RPBE": -0.13, "rev-vdW-DF2": -0.13, "HSE06": -0.19}}, "other_structures": {"others_that_r²SCAN+rVV10_relaxed_to_within_0.01_to_0.2_eV_a_cell": 5, "some_with_other_sites_or_bonds (which needn't be the next lowest)": [{"r²SCAN+rVV10_energy_above_this_one_eV_a_cell": 0.08, "added_atoms": "4 H bonded to 1 Si; 2 H bonded to 1 Ge. Broken bonds of the surface's own: 0."}, {"r²SCAN+rVV10_energy_above_this_one_eV_a_cell": 1.1, "added_atoms": "5 H bonded to 1 Si; 1 H bonded to 1 Ge. Broken bonds of the surface's own: 1."}]}, "structure": {"about": "Relaxed in r²SCAN+rVV10, in Cartesian Å, and without its 48 deepest atoms.", "cell": [[11.067, 0.0, 0.0], [0.0, 11.067, 0.0], [0.0, 0.0, 29.0]], "added": ["H 2.85 2.50 12.58", "H 2.67 8.52 12.56", "H 8.37 8.12 12.55", "H 10.89 5.65 12.53", "H 5.34 0.02 12.50", "H 0.17 10.99 12.47"], "others": ["Ge 7.92 3.20 11.52", "Ge 3.27 2.12 11.16", "Ge 8.83 7.75 11.13", "Si 10.54 6.01 11.13", "Ge 2.27 8.87 11.12", "Si 5.04 0.44 11.11", "Si 0.51 10.57 11.07", "Si 6.30 4.80 10.69", "Ge 6.88 1.49 10.00", "Ge 4.17 4.06 9.98", "Ge 1.28 6.98 9.92", "Si 9.78 9.60 9.91", "Ge 9.58 4.19 9.90", "Si 4.09 9.77 9.84", "Si 7.01 6.86 9.83", "Si 1.45 1.27 9.82", "Ge 8.33 0.00 8.66", "Si 5.54 8.30 8.63", "Si 0.03 2.77 8.60", "Ge 2.72 5.50 8.60", "Ge 5.57 2.75 8.38", "Ge 11.06 8.32 8.36", "Si 8.32 5.52 8.36", "Si 2.77 11.05 8.35"]}, "run_times": ["r²SCAN+rVV10 relaxation of the starting surface in our DFT code, with other functionals' single points (72 atoms): 2,432 s on 16 vCPUs (Intel Xeon).", "r²SCAN+rVV10 relaxations of a gas in our DFT code, with other functionals' single points, 8 runs (1 to 5 atoms): 29 to 682 s each on 8 vCPUs (AMD EPYC, Intel Xeon).", "r²SCAN+rVV10 relaxations with the treatment undone, in our DFT code (72 atoms): 304 s on 16 vCPUs (AMD EPYC).", "r²SCAN+rVV10 relaxations of the surfaces that products leave behind, in our DFT code, with other functionals' single points, 3 runs (71 to 76 atoms): 6,464 to 11,308 s each on 16 vCPUs (AMD EPYC, AMD EPYC 9755).", "HSE06 single points in our DFT code, from r²SCAN+rVV10's states (71 atoms): 4,249 s on 32 vCPUs (AMD EPYC 9755).", "basin hopping on the learned potentials PET-MAD-XS and PET-MAD-S (1.6), 2 runs (78 atoms): 646 to 1,144 s each on 16 vCPUs (AMD EPYC, Intel Xeon).", "r²SCAN+rVV10 relaxations of a coverage's candidates in our DFT code, with other functionals' single points (78 atoms): 6,446 s on 16 vCPUs (Intel Xeon).", "HSE06 single points in our DFT code, from r²SCAN+rVV10's states, 2 runs (76 to 78 atoms): 42 to 126 s each on one H100."]}